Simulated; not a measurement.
{"formula": "Zr6NiIr5", "space_group": "Immm", "property": "optical response and colour of a metal", "method": {"name": "r²SCAN", "program": "dft", "known_error": "In our tests on 21 metals, its reflectance near 633 nm missed the measured one by 4 percentage points in the median, but by 19 to 28 in copper, TiN and AuAl₂, and in an earlier test by 38 in VN."}, "notes": ["The spectrum is that of independent particles, without local fields or spin–orbit coupling. The free electrons' damping isn't calculated, but taken as 0.1 eV. The transitions between bands are smeared by 0.1 eV, and their lifetimes, which would smooth peaks and dips, are left out.", "A reflectance is a flat surface's at normal incidence, and the colour is that of its mirror reflection in daylight. They and ε are means over polarisations. The film is free-standing and has that mean ε, and the sunlight is AM1.5G. The sphere is far smaller than the wavelength, and a value for a range is a mean over photon energy. The dip is the lowest clear local minimum from 390 to 750 nm, and its place is only rough.", "The lowest plasmon is taken as the first energy at which ε₁ rises through zero with an ε₂ under 2, or under 5 if that zero is sharp. The strongest peak of energy loss can lie far higher. Over 8 eV ε₁ often grazes zero, so the plasmon can be many eV wide, and another zero could have counted. Its energy hasn't been tested against measurement."], "values": {"unscreened_plasma_energy_of_free_electrons_eV": 4.57, "least_unscreened_plasma_energy_over_polarisations_eV": 3.75, "polarisation_of_plasmon_and_onset": "along b", "lowest_plasmon_eV": 14.59, "interband_onset_eV": null, "reflectance_percent": {"450 nm": 42, "550 nm": 44, "633 nm": 50, "650 nm": 52}, "permittivity_at_633_nm": {"ε1": -1.9, "ε2": 13}, "dip_in_reflectance": {"wavelength_nm": 480, "reflectance_percent": 41}, "interband_ε2": {"0.5 eV": 98, "0.75 eV": 74, "1 eV": 38, "1.25 eV": 23, "1.5 eV": 19, "2 eV": 12, "3 eV": 14, "5 eV": 13}, "plasmonic_quality_−ε1/ε2_at_633_nm": 0.15, "colour_CIELAB": {"L*": 73, "a*": 4, "b*": 3, "C*": 5}, "sunlight_absorbed_by_an_opaque_piece_percent": 39, "daylight_through_a_10_nm_film_percent": 34, "width_of_hyperbolic_range_eV": 0.0, "absorption_of_a_small_sphere_in_water_um2_per_um3": {"400 to 700 nm": 16, "700 to 1350 nm": 5.4}, "mean_interband_ε2_from_800_to_2500_nm": 46}, "structure": {"cell": {"a": 4.559, "b": 6.723, "c": 13.781}, "sites": [["Zr", "4g", 0, 0.2404, 0], ["Zr", "8l", 0, 0.256, 0.3356], ["Ni", "2b", 0, 0.5, 0.5], ["Ir", "2c", 0.5, 0.5, 0], ["Ir", "4i", 0, 0, 0.1779], ["Ir", "4j", 0.5, 0, 0.3402]], "relaxed_in": "r²SCAN", "starting_structure": "a calculated one from the Alexandria database"}, "ground_state": {"method": "r²SCAN", "program": "dft", "energy_above_hull_meV_per_atom": 99, "magnetic_order": "none"}, "notes_on_the_results": {"notes": ["The free electrons' plasma energy is 4.57 eV (3.8 along a, 5.7 along b and 4.0 along c). The plasmon is given for light polarised along b, where the crystal conducts best. That polarisation's ε₁ first rises through zero at 2.19 eV, but with an ε₂ of 11 that is too damped to count as a plasmon. The lowest zero that is sharp, or has little loss, is the plasmon at 14.59 eV.", "Up to 8 eV, the mean ε₂ of the transitions between bands has a local peak of 17 at 4.1 eV. For light polarised along b, the ε₂ of the transitions between bands is already over 1 at 0.3 eV, the lowest energy that is looked at, so no onset is given. A clear window, in which it stays under 1 just above the plasmon, is looked for only where the plasmon lies under 5 eV.", "At 633 nm, by axis, ε is 0.13 + 14i along a, −3.2 + 11i along b and −2.7 + 13i along c. Depending on the polarisation, it reflects 48% along a, 51% along b and 51% along c, a contrast of 3 points.", "The absorption of a small sphere of it in water has no strong, clear peak between 0.5 and 5 eV, but rises to 41 μm² per μm³ by 5 eV. The sphere's plasmon needs ε₁ near −3.5 and a small ε₂.", "From 1.96 eV to 2.19 eV, ε₁ is negative for one polarisation and positive for another, and that is the widest of several such stretches. But to count as hyperbolic it has to be larger in size than ε₂ in both, and no such range is 0.05 eV wide. Within that stretch it comes nearest at 2.07 eV, where ε is 2.0 + 15i along a, −1.4 + 11i along b and −0.37 + 12i along c.", "The remaining notes are on the crystal's structure and ground state.", "The crystal's relaxation began in space group C2/m with 12 atoms in the primitive cell, and ended within 0.03 Å of the higher symmetry of space group Immm."]}, "run_times": {"this_property": ["r²SCAN single point with independent-particle optics (12 atoms, 320 k-points, 160-point k-mesh for the optics, 214 bands, k·p interpolation between the k-points): 2.0 min on 16 vCPUs (Intel Xeon)."]}}